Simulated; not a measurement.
{"layers_of": "SiH3", "formula": "SiH3", "series": "Only the coverage changes.", "face": "Mo₃Si(110)", "about": "Part of a network of reactions for the thermal atomic layer deposition of Mo3Si on itself. The slab was cut from the crystal at rev-vdW-DF2's lattice (a = 4.891 Å), and is 6.7 Å thick, with its lowest 44% of atoms held and Si outermost. In rev-vdW-DF2 it had the lowest surface energy of 15 endings of 5 low-index faces that aren't polar, each in its smallest cell, at chemical potentials midway between those of the film's equilibria with its two neighbouring solids. In rev-vdW-DF2's tests of this slab with Cl, CO and an adatom, a finer k-mesh than the energies' moved an energy of adsorption by up to 0.008 eV (0.5%), a wider cell (where the site was the same) by 0.005 eV (0.3%), and more held layers by 0.05 eV (3.1%), where the percentages are of those energies' mean size.", "method": "Plane-wave PAW DFT in our DFT code. rev-vdW-DF2 made the structures and vibrations, from starts that learned potentials proposed, and r²SCAN+rVV10, optB88-vdW and RPBE are single points on those structures. optB88-vdW is close kin to rev-vdW-DF2, so their agreement shows little. RPBE has no dispersion, so it binds large fragments too weakly, to the slab and to each other. A star marks what is adsorbed. Energies are electronic, with no zero-point energy unless they say so. PET-MAD ran with D3 dispersion. The slab is Mo48Si24, with its lowest 32 atoms held, in a cell of 1.35 nm² by 22.5 Å, with a dipole correction. Its k-mesh is 2×2 shifted for structures and 3×3 shifted for energies, which are extrapolated from a Gaussian smearing of 0.2 eV. Each energy had a search for lower electronic states. rev-vdW-DF2's also tested for a magnet, and the other methods have spin only where it found one. Each layer is the lowest that was found with every copy whole and touching the slab, and with no atom of the slab over about 1.8 Å from its site. It has to repeat with the cell, so an order that doesn't fit is missed. Copies may not come within bonding distance, of about 1.25 single bonds, except by metal, Si or B atoms, or as bare P. Nothing here tests a layer against breaking up, or against a compound of the film.", "known_errors": ["Against 9 binding energies of H, O and small molecules on Ru, Rh and Ir, derived from measurements, the mean absolute error was 0.33 eV (29% of the mean size) in rev-vdW-DF2, 0.49 (43%) in r²SCAN+rVV10, 0.33 (29%) in optB88-vdW and 0.29 (25%) in RPBE. In rev-vdW-DF2, all of them were too strong. RPBE's error is mostly that of NH₃ and two alkanes, which it binds too weakly or not at all. In rev-vdW-DF2, 7 differences between them of over 0.2 eV (0.61 on average) were 25% off, and 100% had the right sign. So rev-vdW-DF2 missed our pass mark (0.2 eV and 25%, with differences under 50% off and 85% right in sign). Trends between faces are barely tested. No measured case had a halogen, a precursor or a large ligand, or was on Mo or a compound.", "Against the 7 densest layers seen in vacuum on Ru and Rh, the mean absolute error was 0.10 of a layer (17% of the mean size) in rev-vdW-DF2, 0.14 (23%) in r²SCAN+rVV10, 0.10 (17%) in optB88-vdW and 0.08 (14%) in RPBE. Ours end where one more molecule binds by under 30 kT, partly at assumed temperatures, and Cl's and Br's were 56% and 31% too dense in rev-vdW-DF2, though slow sticking may limit the measured ones. Against 2 measured falls of binding with coverage on Ru, the mean absolute error was 0.18 eV (41% of the mean size) in rev-vdW-DF2, 0.15 (34%) in r²SCAN+rVV10, 0.18 (40%) in optB88-vdW and 0.07 (16%) in RPBE. So rev-vdW-DF2 met our pass mark (20% in the layers, and 0.2 eV and 50% in the falls). No measured case was of a large ligand, or on Mo or a compound.", "For 42 random fragments and faces, a search twice as long from another seed differed by 0.010 eV a copy on average over 216 counts (4% of their mean change with coverage), and 0.24 at worst, where no atom of the slab had moved by over 0.8 Å. Where one had, it was 0.037 eV a copy on average over 69 counts (11% of their mean change with coverage), and 0.23 at worst.", "In 54 random cases with no spin in the narrower cells, VASP's r²SCAN+rVV10 gave the changes in a copy's mean energy with coverage within 0.011 eV of this program's on average (2.4% of their mean size), and 0.05 eV at worst."], "search": "At each count the learned potential PET-MAD began 80 to 144 relaxations, of ordered and random arrangements and of changes to the lowest. Another learned potential also ranked the lowest, with short anneals. DFT relaxed up to 4 of each count, and a lower one may exist.", "reaction": "SiH4(g) → SiH3* + 0.5 H2(g)", "how_to_read": "A further copy's energy is the mean for those added since the row before. Structures have z from the clean slab's highest atom, and leave out H. Distances between copies leave out H. Only the last listed copy vibrates, with everything else still, and it needn't be a typical one.", "clean_face_in_rev-vdW-DF2": {"sides_Å": [[11.98, 0.0], [-3.99, 11.3]], "repeats_of_its_smallest_cell": 4, "work_function_eV": 4.7, "highest_atoms_Å": "Mo 9.42 0.62 -2.37; Mo 5.43 3.44 -2.37; Mo -2.56 9.09 -2.37; Mo 1.44 6.27 -2.37; Mo 6.55 0.79 -2.37; Mo 2.56 3.61 -2.37; Mo 6.55 9.26 -2.37; Mo -1.44 6.44 -2.37; Mo 3.99 7.77 -1.53; Mo 0.00 10.59 -1.53; Mo 7.99 4.94 -1.53; Mo 0.00 2.12 -1.53; Mo 2.00 9.18 -1.52; Mo 2.00 0.71 -1.53; Mo 5.99 6.35 -1.53; Mo 9.98 3.53 -1.53; Mo 4.45 10.52 -0.58; Mo 4.45 2.05 -0.58; Mo 8.44 7.70 -0.58; Mo 0.45 4.88 -0.58; Mo 7.53 2.18 -0.58; Mo 3.54 5.01 -0.58; Mo 7.53 10.66 -0.58; Mo -0.45 7.83 -0.58; Si 6.04 0.06 0.00; Si 2.04 2.89 0.00; Si 6.04 8.54 0.00; Si -1.95 5.71 0.00; Si 1.95 7.00 0.00; Si -2.04 9.82 0.00; Si 5.94 4.17 0.00; Si 9.94 1.35 0.00"}, "layers": [{"copies": 1, "per_nm²": 0.7, "each_further_copy_eV": {"rev-vdW-DF2": -1.18, "r²SCAN+rVV10": -1.31, "optB88-vdW": -0.98, "RPBE": -0.67, "range": "0.64 eV, 62% of their mean size (0.33 eV without RPBE)", "signs": "agree"}, "in_rev-vdW-DF2": {"copies_by_their_bonds": {"H to 1 Mo (×2); Si to 2 Mo and 2 Si": 1}, "bonds_to_the_slab_Å": {"H–Mo": "1.80", "Si–Mo": "2.49", "Si–Si": "2.53"}, "mean_bader_charge_e": -0.31, "work_function_eV": 4.53, "largest_move_of_a_slab_atom_Å": 0.16, "the_last_copy's_wavenumbers_cm-1": "89 219 345 446 555 585 675 914 973 1602 1620 2190", "structure_Å": "Si 3.99 3.53 1.41"}}, {"copies": 4, "per_nm²": 3.0, "each_further_copy_eV": {"rev-vdW-DF2": -1.16, "r²SCAN+rVV10": -1.28, "optB88-vdW": -1.0, "RPBE": -0.66, "range": "0.62 eV, 60% of their mean size (0.28 eV without RPBE)", "signs": "agree"}, "mean_of_all_copies_eV": {"rev-vdW-DF2": -1.17, "r²SCAN+rVV10": -1.29, "optB88-vdW": -1.0, "RPBE": -0.66}, "in_rev-vdW-DF2": {"copies_by_their_bonds": {"H to 1 Mo (×2); Si to 2 Mo and 2 Si": 3, "H to 1 Mo; Si to 2 Mo and 2 Si": 1}, "bonds_to_the_slab_Å": {"H–Mo": "1.79 to 1.85", "Si–Mo": "2.49 to 2.79", "Si–Si": "2.48 to 2.77"}, "to_the_nearest_other_copy_Å": "4.67 to 4.86", "mean_bader_charge_e": -0.31, "work_function_eV": 4.28, "largest_move_of_a_slab_atom_Å": 0.17, "the_last_copy_is_bonded": "H to 1 Mo (×2); Si to 2 Mo and 2 Si", "the_last_copy's_wavenumbers_cm-1": "101 223 345 442 550 586 674 918 991 1603 1624 2182", "structure_Å": "Si 8.05 8.95 1.71; Si 4.05 3.55 1.40; Si -0.06 6.36 1.41; Si 7.98 0.68 1.41"}}, {"copies": 5, "per_nm²": 3.7, "each_further_copy_eV": {"rev-vdW-DF2": -0.36, "r²SCAN+rVV10": -0.4, "optB88-vdW": -0.35, "RPBE": 0.3, "range": "0.70 eV, 199% of their mean size (0.05 eV without RPBE)", "signs": "differ, but only by RPBE's"}, "mean_of_all_copies_eV": {"rev-vdW-DF2": -1.0, "r²SCAN+rVV10": -1.11, "optB88-vdW": -0.87, "RPBE": -0.47}, "in_rev-vdW-DF2": {"copies_by_their_bonds": {"H to 1 Mo (×2); Si to 2 Mo and 2 Si": 3, "H to 1 Mo; Si to 1 Mo and 1 Si": 2}, "bonds_to_the_slab_Å": {"H–Mo": "1.79 to 1.90", "Si–Mo": "2.50 to 2.78", "Si–Si": "2.29 to 2.88"}, "to_the_nearest_other_copy_Å": "3.54 to 4.92", "mean_bader_charge_e": -0.31, "work_function_eV": 4.06, "largest_move_of_a_slab_atom_Å": 0.19, "the_last_copy_is_bonded": "H to 1 Mo (×2); Si to 2 Mo and 2 Si", "the_last_copy's_wavenumbers_cm-1": "139 215 344 456 535 573 668 925 1083 1576 1615 2164", "structure_Å": "Si 8.35 9.28 1.41; Si 3.84 3.48 1.42; Si 4.85 9.21 1.87; Si 8.89 2.13 1.90; Si -0.21 6.28 1.41"}}, {"copies": 6, "per_nm²": 4.4, "each_further_copy_eV": {"rev-vdW-DF2": -0.37, "r²SCAN+rVV10": -0.34, "optB88-vdW": -0.43, "RPBE": 0.28, "range": "0.71 eV, 200% of their mean size (0.09 eV without RPBE)", "signs": "differ, but only by RPBE's"}, "mean_of_all_copies_eV": {"rev-vdW-DF2": -0.9, "r²SCAN+rVV10": -0.98, "optB88-vdW": -0.8, "RPBE": -0.35}, "in_rev-vdW-DF2": {"copies_by_their_bonds": {"H to 1 Mo; Si to 1 Mo and 1 Si": 4, "H to 1 Mo (×2); Si to 2 Mo and 2 Si": 2}, "bonds_to_the_slab_Å": {"H–Mo": "1.80 to 1.91", "Si–Mo": "2.51 to 2.77", "Si–Si": "2.29 to 2.87"}, "to_the_nearest_other_copy_Å": "3.48 to 4.20", "mean_bader_charge_e": -0.28, "work_function_eV": 4.1, "largest_move_of_a_slab_atom_Å": 0.18, "the_last_copy_is_bonded": "H to 1 Mo; Si to 1 Mo and 1 Si", "the_last_copy's_wavenumbers_cm-1": "100 168 310 347 482 570 714 896 1320 1514 2116 2135", "structure_Å": "Si 1.98 5.32 1.42; Si 5.97 10.97 1.42; Si 7.07 7.70 1.90; Si 3.08 2.06 1.89; Si 7.04 3.43 1.88; Si -0.94 9.08 1.88"}}, {"copies": 8, "per_nm²": 5.9, "each_further_copy_eV": {"rev-vdW-DF2": -0.39, "r²SCAN+rVV10": -0.39, "optB88-vdW": -0.38, "RPBE": 0.11, "range": "0.50 eV, 157% of their mean size (0.01 eV without RPBE)", "signs": "differ, but only by RPBE's"}, "mean_of_all_copies_eV": {"rev-vdW-DF2": -0.77, "r²SCAN+rVV10": -0.83, "optB88-vdW": -0.69, "RPBE": -0.23}, "in_rev-vdW-DF2": {"copies_by_their_bonds": {"H to 1 Mo (×2); Si to 2 Mo and 2 Si": 4, "Si to 1 Si": 4}, "bonds_to_the_slab_Å": {"H–Mo": "1.80 to 1.83", "Si–Mo": "2.52 to 2.53", "Si–Si": "2.33 to 2.87"}, "to_the_nearest_other_copy_Å": "3.41 to 3.42", "mean_bader_charge_e": -0.2, "work_function_eV": 4.44, "largest_move_of_a_slab_atom_Å": 0.22, "the_last_copy_is_bonded": "Si to 1 Si", "the_last_copy's_wavenumbers_cm-1": "85 93 177 269 475 486 827 899 903 2103 2118 2126", "structure_Å": "Si 5.96 2.49 1.40; Si 1.97 5.31 1.40; Si 5.96 10.96 1.40; Si -2.02 8.13 1.40; Si 1.71 10.53 2.41; Si 1.70 2.06 2.41; Si 5.70 7.71 2.41; Si 9.69 4.88 2.41"}}, {"copies": 10, "per_nm²": 7.4, "each_further_copy_eV": {"rev-vdW-DF2": 0.9, "r²SCAN+rVV10": 0.92, "optB88-vdW": 1.11, "RPBE": 1.81, "range": "0.91 eV, 77% of their mean size (0.21 eV without RPBE)", "signs": "agree"}, "mean_of_all_copies_eV": {"rev-vdW-DF2": -0.44, "r²SCAN+rVV10": -0.48, "optB88-vdW": -0.33, "RPBE": 0.18}, "in_rev-vdW-DF2": {"copies_by_their_bonds": {"H to 1 Mo; Si to 1 Mo and 1 Si": 5, "H to 1 Mo; Si to 3 Mo and 2 Si": 2, "Si to 1 Si": 2, "H to 1 Mo; Si to 3 Mo and 1 Si": 1}, "bonds_to_the_slab_Å": {"H–Mo": "1.78 to 1.86", "Si–Mo": "2.47 to 3.20", "Si–Si": "2.26 to 2.84"}, "to_the_nearest_other_copy_Å": "2.52 to 3.65", "contacts_of_bonding_length_between_copies": {"Si–Si": 1}, "mean_bader_charge_e": -0.14, "work_function_eV": 4.59, "largest_move_of_a_slab_atom_Å": 0.24, "the_last_copy_is_bonded": "H to 1 Mo; Si to 1 Mo and 1 Si", "the_last_copy's_wavenumbers_cm-1": "142 165 337 346 491 599 695 870 1394 1513 2147 2204", "structure_Å": "Si 8.45 9.96 1.97; Si 4.64 4.48 1.96; Si 7.51 5.95 1.07; Si -1.49 8.47 1.98; Si 2.89 0.80 0.99; Si -0.57 3.33 1.12; Si 8.63 1.90 1.90; Si 1.78 7.05 2.58; Si 1.84 11.22 2.66; Si 4.91 9.13 1.81"}}, {"copies": 12, "per_nm²": 8.9, "each_further_copy_eV": {"rev-vdW-DF2": 0.67, "r²SCAN+rVV10": 0.66, "optB88-vdW": 0.84, "RPBE": 1.44, "range": "0.78 eV, 86% of their mean size (0.18 eV without RPBE)", "signs": "agree"}, "mean_of_all_copies_eV": {"rev-vdW-DF2": -0.25, "r²SCAN+rVV10": -0.29, "optB88-vdW": -0.14, "RPBE": 0.39}, "in_rev-vdW-DF2": {"copies_by_their_bonds": {"H to 1 Mo; Si to 1 Mo and 1 Si": 4, "H to 1 Mo; Si to 3 Mo and 2 Si": 4, "Si to 1 Si": 4}, "bonds_to_the_slab_Å": {"H–Mo": "1.77 to 1.89", "Si–Mo": "2.47 to 3.11", "Si–Si": "2.34 to 2.71"}, "to_the_nearest_other_copy_Å": "2.63 to 3.35", "contacts_of_bonding_length_between_copies": {"Si–Si": 1, "H–Si": 1}, "mean_bader_charge_e": -0.11, "work_function_eV": 4.69, "largest_move_of_a_slab_atom_Å": 0.29, "the_last_copy_is_bonded": "Si to 1 Si", "the_last_copy's_wavenumbers_cm-1": "157 168 245 308 515 551 860 907 913 2095 2127 2149", "structure_Å": "Si -1.36 8.66 1.89; Si 6.92 6.38 0.92; Si 3.07 0.70 0.98; Si 3.67 8.78 1.01; Si -0.22 3.02 0.97; Si -1.79 5.51 2.75; Si 4.52 4.39 1.94; Si 7.57 3.47 1.73; Si 5.91 -0.09 2.57; Si 1.97 6.78 2.67; Si 8.40 10.06 1.90; Si 9.84 1.02 2.68"}}], "denser_layers": "With 13 copies DFT's relaxations left no such layer: a copy broke up (1 start). So the last row is where the search ended, and a real layer may saturate before or after it.", "unevenness": "In rev-vdW-DF2 these counts lie above patches of a thinner and a denser layer: 10 (0.23 eV a cell). Either the copies gather into islands, or the cell or the search missed a lower arrangement.", "lower_structures": ["In rev-vdW-DF2, with 12 in the cell, a start in which a copy broke up ended 0.29 eV a cell lower, so that layer is at best metastable."], "whether_the_methods_agree_on_further_copies": {"margin_eV": 0.05, "on_each_member's_sign": {"agree": 4, "disagree": 3}, "on_each_pair's_order": {"agree": 17, "disagree": 2, "too_close_to_tell": 2}}, "run_times": ["a search for a fragment's layers with the learned potential PET-MAD (136 atoms): 3,405 s on 16 vCPUs (AMD EPYC).", "anneals by molecular dynamics, and relaxations with a learned potential, and not DFT, 8 runs (76 to 124 atoms): 102 to 149 s each on one shared H100.", "relaxations with a learned potential, and not DFT, 8 runs (76 to 124 atoms): 1 to 4 s each on one shared H100.", "rev-vdW-DF2 relaxation of a slab in our DFT code, 31 runs (72 to 124 atoms): 31 to 476 s each on 16 vCPUs (AMD EPYC, Intel Xeon).", "rev-vdW-DF2 single point on a slab in our DFT code, with a search for lower electronic states, 9 runs (72 to 120 atoms): 19 to 560 s each on 16 vCPUs (AMD EPYC).", "r²SCAN+rVV10 single point on a slab in our DFT code, with a search for lower electronic states, 8 runs (72 to 120 atoms): 95 to 287 s each on 16 vCPUs (AMD EPYC).", "optB88-vdW single point on a slab in our DFT code, with a search for lower electronic states, 8 runs (72 to 120 atoms): 30 to 80 s each on 16 vCPUs (AMD EPYC).", "RPBE single point on a slab in our DFT code, with a search for lower electronic states, 8 runs (72 to 120 atoms): 38 to 59 s each on 16 vCPUs (AMD EPYC).", "rev-vdW-DF2 force constants of an adsorbate by finite differences in our DFT code, 7 runs (76 to 120 atoms): 354 to 610 s each on 16 vCPUs (AMD EPYC)."]}